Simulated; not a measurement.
{"series": "Core levels after adsorption of Hacac on metals with adsorbed O", "what_changes": "the metal, with its usual cover of O", "about": "These values are gathered from the members' own records, and the series may have further members that aren't given here. A pair of members is compared in the methods that have both. The methods disagree on it if two put it in opposite orders, each by more than any stated margin, and it's otherwise too close to tell if one is within that margin. Signs are counted likewise. A percentage is null where the mean size is within the margin. Agreement between methods doesn't show that they're right.", "quantities": [{"quantity": "O 1s binding energy from the Fermi level, in eV", "methods_and_checks": ["Plane-wave PAW DFT in VASP 6.6.1, as the difference of total energies with and without a core hole, corrected on a surface for the hole's periodic images. Each functional takes the same structure, which r²SCAN+rVV10 in our DFT code relaxed, mostly from a learned potential's proposal. Each element's binding energies are tied to one measured line, so the functionals' agreement on their size shows little, and it's their changes between members that test them. The runs have a frozen core, and on our test molecules r²SCAN's 2p shifts of Al, Si, P and S were on average 6 to 7% larger than all-electron PySCF's, by up to 0.6 eV, and some metals' were off by as large a share or more. A small shift whose initial- and final-state parts nearly cancel can be off by a larger one. A member with unlike atoms of an element gives the sort that its note names. Unless the quantity names an element, that atom can be of another element from one member to the next, as the one that binds comes first. Outside metals each face has its own zero, its vacuum level, so a change of binding energy between faces includes that of their potentials, and spectra wouldn't show it as it stands. Members can differ in their site and coverage, and their own records have the known errors."], "members": [{"member": "Mo(110), with half a layer of O in threefold hollows (2×1)", "note": "1s of O in Hacac, bonded to C, and to 2 Mo of the surface; its sort is unchecked against measurements", "r²SCAN": 532.08, "RPBE": 531.99, "PBEsol": 532.17}, {"member": "Ru(0001), with a quarter layer of O in hcp hollows (2×2)", "note": "1s of O in Hacac, bonded to C, and to Ru of the surface; its sort is unchecked against measurements", "r²SCAN": 531.51, "RPBE": 531.42, "PBEsol": 531.58}, {"member": "Ir(111), with a quarter layer of O in fcc hollows (2×2)", "note": "1s of O in Hacac, bonded to H and C, and to Ir of the surface; its sort is unchecked against measurements", "r²SCAN": 531.45, "RPBE": 531.52, "PBEsol": 531.6}]}, {"quantity": "shift from free Hacac's O bonded to C, in eV", "methods_and_checks": ["Plane-wave PAW DFT in VASP 6.6.1, as the difference of total energies with and without a core hole, corrected on a surface for the hole's periodic images. Each functional takes the same structure, which r²SCAN+rVV10 in our DFT code relaxed, mostly from a learned potential's proposal. Each element's binding energies are tied to one measured line, so the functionals' agreement on their size shows little, and it's their changes between members that test them. The runs have a frozen core, and on our test molecules r²SCAN's 2p shifts of Al, Si, P and S were on average 6 to 7% larger than all-electron PySCF's, by up to 0.6 eV, and some metals' were off by as large a share or more. A small shift whose initial- and final-state parts nearly cancel can be off by a larger one. A member with unlike atoms of an element gives the sort that its note names. Unless the quantity names an element, that atom can be of another element from one member to the next, as the one that binds comes first. Outside metals each face has its own zero, its vacuum level, so a change of binding energy between faces includes that of their potentials, and spectra wouldn't show it as it stands. Members can differ in their site and coverage, and their own records have the known errors."], "members": [{"member": "Mo(110), with half a layer of O in threefold hollows (2×1)", "note": "1s of O in Hacac, bonded to C, and to 2 Mo of the surface; counted from free Hacac's O bonded to C; its sort is unchecked against measurements", "r²SCAN": -0.03, "RPBE": -0.24, "PBEsol": 0.0}, {"member": "Ru(0001), with a quarter layer of O in hcp hollows (2×2)", "note": "1s of O in Hacac, bonded to C, and to Ru of the surface; counted from free Hacac's O bonded to C; its sort is unchecked against measurements", "r²SCAN": -0.49, "RPBE": -0.69, "PBEsol": -0.44}, {"member": "Ir(111), with a quarter layer of O in fcc hollows (2×2)", "note": "1s of O in Hacac, bonded to C; counted from free Hacac's O bonded to C; its sort is unchecked against measurements", "r²SCAN": -0.96, "RPBE": -1.11, "PBEsol": -0.93}], "agreement": {"margin": 0.1, "all methods": {"on_each_member's_sign": {"agree": 2, "disagree": 0, "too_close_to_tell": 1}, "on_each_pair's_order": {"agree": 3, "disagree": 0}}, "RPBE against r²SCAN": {"on_each_member's_sign": {"agree": 2, "disagree": 0, "too_close_to_tell": 1}, "on_each_pair's_order": {"agree": 3, "disagree": 0}, "mean_difference": -0.187, "mean_absolute_difference_as_percent_of_the_mean_size": 37.8, "mean_absolute_difference_in_changes_between_members_as_percent_of_their_mean_size": 6.5}, "PBEsol against r²SCAN": {"on_each_member's_sign": {"agree": 2, "disagree": 0, "too_close_to_tell": 1}, "on_each_pair's_order": {"agree": 3, "disagree": 0}, "mean_difference": 0.0367, "mean_absolute_difference_as_percent_of_the_mean_size": 7.4, "mean_absolute_difference_in_changes_between_members_as_percent_of_their_mean_size": 2.2}}}, {"quantity": "C 1s binding energy from the Fermi level, in eV", "methods_and_checks": ["Plane-wave PAW DFT in VASP 6.6.1, as the difference of total energies with and without a core hole, corrected on a surface for the hole's periodic images. Each functional takes the same structure, which r²SCAN+rVV10 in our DFT code relaxed, mostly from a learned potential's proposal. Each element's binding energies are tied to one measured line, so the functionals' agreement on their size shows little, and it's their changes between members that test them. The runs have a frozen core, and on our test molecules r²SCAN's 2p shifts of Al, Si, P and S were on average 6 to 7% larger than all-electron PySCF's, by up to 0.6 eV, and some metals' were off by as large a share or more. A small shift whose initial- and final-state parts nearly cancel can be off by a larger one. A member with unlike atoms of an element gives the sort that its note names. Unless the quantity names an element, that atom can be of another element from one member to the next, as the one that binds comes first. Outside metals each face has its own zero, its vacuum level, so a change of binding energy between faces includes that of their potentials, and spectra wouldn't show it as it stands. Members can differ in their site and coverage, and their own records have the known errors."], "members": [{"member": "Mo(110), with half a layer of O in threefold hollows (2×1)", "note": "1s of C in Hacac, bonded to O and 2 C; its sort is unchecked against measurements", "r²SCAN": 285.97, "RPBE": 285.8, "PBEsol": 285.98}, {"member": "Ru(0001), with a quarter layer of O in hcp hollows (2×2)", "note": "1s of C in Hacac, bonded to O and 2 C; its sort is unchecked against measurements", "r²SCAN": 285.87, "RPBE": 285.7, "PBEsol": 285.86}, {"member": "Ir(111), with a quarter layer of O in fcc hollows (2×2)", "note": "1s of C in Hacac, bonded to H and 2 C, and to Ir of the surface; its sort is unchecked against measurements", "r²SCAN": 283.33, "RPBE": 283.45, "PBEsol": 283.56}]}, {"quantity": "shift from free Hacac's C bonded to O and 2 C, in eV", "methods_and_checks": ["Plane-wave PAW DFT in VASP 6.6.1, as the difference of total energies with and without a core hole, corrected on a surface for the hole's periodic images. Each functional takes the same structure, which r²SCAN+rVV10 in our DFT code relaxed, mostly from a learned potential's proposal. Each element's binding energies are tied to one measured line, so the functionals' agreement on their size shows little, and it's their changes between members that test them. The runs have a frozen core, and on our test molecules r²SCAN's 2p shifts of Al, Si, P and S were on average 6 to 7% larger than all-electron PySCF's, by up to 0.6 eV, and some metals' were off by as large a share or more. A small shift whose initial- and final-state parts nearly cancel can be off by a larger one. A member with unlike atoms of an element gives the sort that its note names. Unless the quantity names an element, that atom can be of another element from one member to the next, as the one that binds comes first. Outside metals each face has its own zero, its vacuum level, so a change of binding energy between faces includes that of their potentials, and spectra wouldn't show it as it stands. Members can differ in their site and coverage, and their own records have the known errors."], "members": [{"member": "Mo(110), with half a layer of O in threefold hollows (2×1)", "note": "1s of C in Hacac, bonded to O and 2 C; counted from free Hacac's C bonded to O and 2 C (the mean of 2 such atoms, at 292.87 eV in r²SCAN); its sort is unchecked against measurements", "r²SCAN": -1.81, "RPBE": -1.93, "PBEsol": -1.72}, {"member": "Ru(0001), with a quarter layer of O in hcp hollows (2×2)", "note": "1s of C in Hacac, bonded to O and 2 C; counted from free Hacac's C bonded to O and 2 C (the mean of 2 such atoms, at 292.87 eV in r²SCAN); its sort is unchecked against measurements", "r²SCAN": -1.79, "RPBE": -1.91, "PBEsol": -1.69}, {"member": "Ir(111), with a quarter layer of O in fcc hollows (2×2)", "note": "1s of C in Hacac, bonded to O and 2 C, and to O of the surface; counted from free Hacac's C bonded to O and 2 C (the one at 292.87 eV in r²SCAN, 1.31, 1.38 and 1.49 Å from its heavy neighbours); its sort is unchecked against measurements", "r²SCAN": -0.52, "RPBE": -0.54, "PBEsol": -0.4}], "agreement": {"margin": 0.1, "all methods": {"on_each_member's_sign": {"agree": 3, "disagree": 0}, "on_each_pair's_order": {"agree": 2, "disagree": 0, "too_close_to_tell": 1}}, "RPBE against r²SCAN": {"on_each_member's_sign": {"agree": 3, "disagree": 0}, "on_each_pair's_order": {"agree": 2, "disagree": 0, "too_close_to_tell": 1}, "mean_difference": -0.0867, "mean_absolute_difference_as_percent_of_the_mean_size": 6.3, "mean_absolute_difference_in_changes_between_members_as_percent_of_their_mean_size": 7.8}, "PBEsol against r²SCAN": {"on_each_member's_sign": {"agree": 3, "disagree": 0}, "on_each_pair's_order": {"agree": 2, "disagree": 0, "too_close_to_tell": 1}, "mean_difference": 0.103, "mean_absolute_difference_as_percent_of_the_mean_size": 7.5, "mean_absolute_difference_in_changes_between_members_as_percent_of_their_mean_size": 2.3}}}, {"quantity": "shift from free Hacac's O bonded to H and C, in eV", "methods_and_checks": ["Plane-wave PAW DFT in VASP 6.6.1, as the difference of total energies with and without a core hole, corrected on a surface for the hole's periodic images. Each functional takes the same structure, which r²SCAN+rVV10 in our DFT code relaxed, mostly from a learned potential's proposal. Each element's binding energies are tied to one measured line, so the functionals' agreement on their size shows little, and it's their changes between members that test them. The runs have a frozen core, and on our test molecules r²SCAN's 2p shifts of Al, Si, P and S were on average 6 to 7% larger than all-electron PySCF's, by up to 0.6 eV, and some metals' were off by as large a share or more. A small shift whose initial- and final-state parts nearly cancel can be off by a larger one. A member with unlike atoms of an element gives the sort that its note names. Unless the quantity names an element, that atom can be of another element from one member to the next, as the one that binds comes first. Outside metals each face has its own zero, its vacuum level, so a change of binding energy between faces includes that of their potentials, and spectra wouldn't show it as it stands. Members can differ in their site and coverage, and their own records have the known errors."], "members": [{"member": "Mo(110), with half a layer of O in threefold hollows (2×1)", "note": "1s of O in Hacac, bonded to H and C; counted from free Hacac's O bonded to H and C; its sort is unchecked against measurements", "r²SCAN": -0.77, "RPBE": -0.94, "PBEsol": -0.78}, {"member": "Ru(0001), with a quarter layer of O in hcp hollows (2×2)", "note": "1s of O in Hacac, bonded to H and C; counted from free Hacac's O bonded to H and C; its sort is unchecked against measurements", "r²SCAN": -0.31, "RPBE": -0.46, "PBEsol": -0.34}, {"member": "Ir(111), with a quarter layer of O in fcc hollows (2×2)", "note": "1s of O in Hacac, bonded to H and C, and to Ir of the surface; counted from free Hacac's O bonded to H and C; its sort is unchecked against measurements", "r²SCAN": -1.52, "RPBE": -1.59, "PBEsol": -1.38}], "agreement": {"margin": 0.1, "all methods": {"on_each_member's_sign": {"agree": 3, "disagree": 0}, "on_each_pair's_order": {"agree": 3, "disagree": 0}}, "RPBE against r²SCAN": {"on_each_member's_sign": {"agree": 3, "disagree": 0}, "on_each_pair's_order": {"agree": 3, "disagree": 0}, "mean_difference": -0.13, "mean_absolute_difference_as_percent_of_the_mean_size": 15.0, "mean_absolute_difference_in_changes_between_members_as_percent_of_their_mean_size": 8.3}, "PBEsol against r²SCAN": {"on_each_member's_sign": {"agree": 3, "disagree": 0}, "on_each_pair's_order": {"agree": 3, "disagree": 0}, "mean_difference": 0.0333, "mean_absolute_difference_as_percent_of_the_mean_size": 6.9, "mean_absolute_difference_in_changes_between_members_as_percent_of_their_mean_size": 14.0}}}, {"quantity": "shift from free Hacac's C bonded to 3 H and C, in eV", "methods_and_checks": ["Plane-wave PAW DFT in VASP 6.6.1, as the difference of total energies with and without a core hole, corrected on a surface for the hole's periodic images. Each functional takes the same structure, which r²SCAN+rVV10 in our DFT code relaxed, mostly from a learned potential's proposal. Each element's binding energies are tied to one measured line, so the functionals' agreement on their size shows little, and it's their changes between members that test them. The runs have a frozen core, and on our test molecules r²SCAN's 2p shifts of Al, Si, P and S were on average 6 to 7% larger than all-electron PySCF's, by up to 0.6 eV, and some metals' were off by as large a share or more. A small shift whose initial- and final-state parts nearly cancel can be off by a larger one. A member with unlike atoms of an element gives the sort that its note names. Unless the quantity names an element, that atom can be of another element from one member to the next, as the one that binds comes first. Outside metals each face has its own zero, its vacuum level, so a change of binding energy between faces includes that of their potentials, and spectra wouldn't show it as it stands. Members can differ in their site and coverage, and their own records have the known errors."], "members": [{"member": "Mo(110), with half a layer of O in threefold hollows (2×1)", "note": "1s of C in Hacac, bonded to 3 H and C; the mean of 1 at -0.84 and 1 at -0.46 in r²SCAN; counted from free Hacac's C bonded to 3 H and C (the one at 290.88 eV in r²SCAN, 1.50 Å from its heavy neighbour) and free Hacac's C bonded to 3 H and C (the one at 291.21 eV in r²SCAN, 1.49 Å from its heavy neighbour); its own record has a doubt; its sort is unchecked against measurements. With a hole in every cell the work function is under 2 eV, so the species probably draws too many electrons.", "r²SCAN": -0.65, "RPBE": -0.77, "PBEsol": -0.65}, {"member": "Ru(0001), with a quarter layer of O in hcp hollows (2×2)", "note": "1s of C in Hacac, bonded to 3 H and C; the mean of 1 at -1.00 and 1 at -0.06 in r²SCAN; counted from free Hacac's C bonded to 3 H and C (the one at 290.88 eV in r²SCAN, 1.50 Å from its heavy neighbour) and free Hacac's C bonded to 3 H and C (the one at 291.21 eV in r²SCAN, 1.49 Å from its heavy neighbour); its own record has a doubt; its sort is unchecked against measurements. With a hole in every cell the work function is under 2 eV, so the species probably draws too many electrons.", "r²SCAN": -0.53, "RPBE": -0.63, "PBEsol": -0.51}, {"member": "Ir(111), with a quarter layer of O in fcc hollows (2×2)", "note": "1s of C in Hacac, bonded to 3 H and C; counted from free Hacac's C bonded to 3 H and C (the one at 291.21 eV in r²SCAN, 1.49 Å from its heavy neighbour); its sort is unchecked against measurements. Of its like atoms that share a line, only the one with the hole gives the shift. They differ in the gas, so a step to another member can include a change of atom.", "r²SCAN": -1.39, "RPBE": -1.4, "PBEsol": -1.25}], "agreement": {"margin": 0.1, "all methods": {"on_each_member's_sign": {"agree": 3, "disagree": 0}, "on_each_pair's_order": {"agree": 3, "disagree": 0}}, "RPBE against r²SCAN": {"on_each_member's_sign": {"agree": 3, "disagree": 0}, "on_each_pair's_order": {"agree": 3, "disagree": 0}, "mean_difference": -0.0767, "mean_absolute_difference_as_percent_of_the_mean_size": 8.9, "mean_absolute_difference_in_changes_between_members_as_percent_of_their_mean_size": 12.8}, "PBEsol against r²SCAN": {"on_each_member's_sign": {"agree": 3, "disagree": 0}, "on_each_pair's_order": {"agree": 3, "disagree": 0}, "mean_difference": 0.0533, "mean_absolute_difference_as_percent_of_the_mean_size": 6.2, "mean_absolute_difference_in_changes_between_members_as_percent_of_their_mean_size": 16.3}}}, {"quantity": "shift from free Hacac's C bonded to H and 2 C, in eV", "methods_and_checks": ["Plane-wave PAW DFT in VASP 6.6.1, as the difference of total energies with and without a core hole, corrected on a surface for the hole's periodic images. Each functional takes the same structure, which r²SCAN+rVV10 in our DFT code relaxed, mostly from a learned potential's proposal. Each element's binding energies are tied to one measured line, so the functionals' agreement on their size shows little, and it's their changes between members that test them. The runs have a frozen core, and on our test molecules r²SCAN's 2p shifts of Al, Si, P and S were on average 6 to 7% larger than all-electron PySCF's, by up to 0.6 eV, and some metals' were off by as large a share or more. A small shift whose initial- and final-state parts nearly cancel can be off by a larger one. A member with unlike atoms of an element gives the sort that its note names. Unless the quantity names an element, that atom can be of another element from one member to the next, as the one that binds comes first. Outside metals each face has its own zero, its vacuum level, so a change of binding energy between faces includes that of their potentials, and spectra wouldn't show it as it stands. Members can differ in their site and coverage, and their own records have the known errors."], "members": [{"member": "Mo(110), with half a layer of O in threefold hollows (2×1)", "note": "1s of C in Hacac, bonded to H and 2 C; counted from free Hacac's C bonded to H and 2 C; its sort is unchecked against measurements", "r²SCAN": -0.7, "RPBE": -0.89, "PBEsol": -0.74}, {"member": "Ru(0001), with a quarter layer of O in hcp hollows (2×2)", "note": "1s of C in Hacac, bonded to H and 2 C; counted from free Hacac's C bonded to H and 2 C; its sort is unchecked against measurements", "r²SCAN": -0.58, "RPBE": -0.76, "PBEsol": -0.61}, {"member": "Ir(111), with a quarter layer of O in fcc hollows (2×2)", "note": "1s of C in Hacac, bonded to H and 2 C, and to Ir of the surface; counted from free Hacac's C bonded to H and 2 C; its sort is unchecked against measurements", "r²SCAN": -1.1, "RPBE": -1.13, "PBEsol": -0.95}], "agreement": {"margin": 0.1, "all methods": {"on_each_member's_sign": {"agree": 3, "disagree": 0}, "on_each_pair's_order": {"agree": 3, "disagree": 0}}, "RPBE against r²SCAN": {"on_each_member's_sign": {"agree": 3, "disagree": 0}, "on_each_pair's_order": {"agree": 3, "disagree": 0}, "mean_difference": -0.133, "mean_absolute_difference_as_percent_of_the_mean_size": 16.8, "mean_absolute_difference_in_changes_between_members_as_percent_of_their_mean_size": 30.8}, "PBEsol against r²SCAN": {"on_each_member's_sign": {"agree": 3, "disagree": 0}, "on_each_pair's_order": {"agree": 3, "disagree": 0}, "mean_difference": 0.0267, "mean_absolute_difference_as_percent_of_the_mean_size": 9.2, "mean_absolute_difference_in_changes_between_members_as_percent_of_their_mean_size": 36.5}}}, {"quantity": "shift from the substrate's own line, of a surface atom that the species has changed, in eV", "methods_and_checks": ["Plane-wave PAW DFT in VASP 6.6.1, as the difference of total energies with and without a core hole, corrected on a surface for the hole's periodic images. Each functional takes the same structure, which r²SCAN+rVV10 in our DFT code relaxed, mostly from a learned potential's proposal. Each element's binding energies are tied to one measured line, so the functionals' agreement on their size shows little, and it's their changes between members that test them. The runs have a frozen core, and on our test molecules r²SCAN's 2p shifts of Al, Si, P and S were on average 6 to 7% larger than all-electron PySCF's, by up to 0.6 eV, and some metals' were off by as large a share or more. A small shift whose initial- and final-state parts nearly cancel can be off by a larger one. A member with unlike atoms of an element gives the sort that its note names. Unless the quantity names an element, that atom can be of another element from one member to the next, as the one that binds comes first. Outside metals each face has its own zero, its vacuum level, so a change of binding energy between faces includes that of their potentials, and spectra wouldn't show it as it stands. Members can differ in their site and coverage, and their own records have the known errors."], "members": [{"member": "Mo(110), with half a layer of O in threefold hollows (2×1)", "note": "3d5/2 of surface Mo bonded to O and 10 Mo, and to O of the species; its sort is unchecked against measurements", "r²SCAN": 0.36, "RPBE": 0.3, "PBEsol": 0.31}, {"member": "Ru(0001), with a quarter layer of O in hcp hollows (2×2)", "note": "3d5/2 of surface Ru bonded to 9 Ru, and to O of the species; its sort is unchecked against measurements", "r²SCAN": -0.28, "RPBE": -0.26, "PBEsol": -0.22}, {"member": "Ir(111), with a quarter layer of O in fcc hollows (2×2)", "note": "4f7/2 of surface Ir bonded to 9 Ir, and to O of the species; its sort is unchecked against measurements", "r²SCAN": 0.02, "RPBE": 0.0, "PBEsol": 0.01}], "agreement": {"margin": 0.1, "all methods": {"on_each_member's_sign": {"agree": 2, "disagree": 0, "too_close_to_tell": 1}, "on_each_pair's_order": {"agree": 3, "disagree": 0}}, "RPBE against r²SCAN": {"on_each_member's_sign": {"agree": 2, "disagree": 0, "too_close_to_tell": 1}, "on_each_pair's_order": {"agree": 3, "disagree": 0}, "mean_difference": -0.02, "mean_absolute_difference_as_percent_of_the_mean_size": 15.2, "mean_absolute_difference_in_changes_between_members_as_percent_of_their_mean_size": 12.5}, "PBEsol against r²SCAN": {"on_each_member's_sign": {"agree": 2, "disagree": 0, "too_close_to_tell": 1}, "on_each_pair's_order": {"agree": 3, "disagree": 0}, "mean_difference": 0.0, "mean_absolute_difference_as_percent_of_the_mean_size": 18.2, "mean_absolute_difference_in_changes_between_members_as_percent_of_their_mean_size": 17.2}}}]}